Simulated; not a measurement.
{"formula": "In2HfF6", "space_group": "C2/m", "property": "relaxed structure and formation energy", "method": {"name": "r²SCAN+rVV10", "program": "dft", "known_error": "On layered crystals in our tests, it missed measured formation enthalpies by 0.08 eV per atom and volumes by 1.9% on average; but in 131 F-rich crystals, r²SCAN+rVV10, mostly without a U, made every volume smaller than the measured one, by 6% on average. Its competing phases and elements may have used one too. Put on one zero, their energies agreed within 0.13 meV per atom in nine of ten, but about one magnetic run in fifty ended in another state."}, "notes": ["A learned potential took the relaxation's first steps, and DFT finished it. No distortion of lower symmetry was looked for, except any that an order of spins or orbitals brings, so the crystal may be unstable against one.", "The values with spin–orbit coupling rest on a further run, with no atom moved. All the others leave it out.", "The hull is built from a list of measured and predicted phases of these elements, in the same method. Most of those were relaxed by a learned potential and then loosely by DFT, which in a few left the potential's cell as it was.", "In our tests the cohesive energies of 22 transition metals missed by 0.4 eV per atom on average, and a compound carries its elements' errors in proportion.", "A label such as F1 counts that element's sites, in the structure's order.", "The formation energy is relative to fcc In, hcp Hf and F₂ molecules.", "Our list of phases has no other structure of this formula, so none was compared.", "The gap of a halide in r²SCAN+rVV10 is typically 25 to 35% too narrow, by our tests."], "structure": {"cell": {"a": 6.746, "b": 7.522, "c": 6.803, "beta": 109.48}, "sites": [["In", "4i", 0.3589, 0, 0.6681], ["Hf", "2a", 0, 0, 0], ["F", "4i", 0.3079, 0, 0.0276], ["F", "8j", 0.0498, 0.1858, 0.2201]], "relaxed_in": "r²SCAN+rVV10", "before_relaxation": {"source": "a calculated one from the Alexandria database", "space_group": "C2/m", "cell": {"a": 7.246, "b": 7.869, "c": 6.786, "beta": 111.98}, "sites": [["In", "4i", 0.3653, 0, 0.6701], ["Hf", "2a", 0, 0, 0], ["F", "4i", 0.2845, 0, 0.0101], ["F", "8j", 0.0727, 0.1778, 0.2281]]}}, "values": {"formation_energy_eV_per_atom": -3.07, "energy_above_hull_meV_per_atom": 63, "cohesive_energy_eV_per_atom": 4.99, "band_gap_eV": 2.68, "gap_is_direct": false, "least_direct_gap_eV": 3.13, "density_g_per_cm3": 5.33, "volume_Å3_per_atom": 18.08, "magnetic_order": "none", "formation_energy_with_spin_orbit_eV_per_atom": -3.064, "band_gap_with_spin_orbit_eV": 2.66, "least_direct_gap_with_spin_orbit_eV": 3.11, "dimensions_of_bonding": 2, "is_polar": false, "nearest_neighbours_Å": {"Hf–F": 1.99, "In–F": 2.5}, "neighbours": {"In": "4 F (3 at 2.50 and 1 at 2.58 Å) [InF₄, all to one side, with angles of 65, 72, 79 and 142°]", "Hf": "6 F (4 at 1.99 and 2 at 2.02 Å) [HfF₆ octahedron]", "F1": "1 Hf at 2.02 Å and 2 In at 2.50 and 2.58 Å", "F2": "1 Hf at 1.99 Å and 1 In at 2.50 Å (Hf–F–In 149°)"}, "shortest_distances_of_other_pairs_Å": {"In–In": 3.43, "In–Hf": 3.82}, "lowest_mixture_of_other_formulas": [{"formula": "InHf3F15", "space_group": "R-3c", "share_of_atoms": 0.704, "formation_energy_eV_per_atom": -3.855, "structure_is_by_analogy": true}, {"formula": "InF2", "space_group": "C2/c", "share_of_atoms": 0.167, "formation_energy_eV_per_atom": -2.52, "structure_is_from": "Alexandria"}, {"formula": "In", "share_of_atoms": 0.13}], "energy_above_that_mixture_meV_per_atom": 63}, "notes_on_the_results": {"notes": ["Through its 4 F, In shares an edge with 1 In, and corners with 4 Hf. Through its 6 F, Hf shares corners with 8 In.", "The strongest bonds, judged by their lengths, form layers, and the shortest contact between those is In–F at 3.37 Å.", "The relaxed crystal is itself among the listed phases, one from Alexandria.", "No moments survive from a start with parallel spins.", "The band gap is indirect, from Γ to a point near k = (0, 0.78, 0.5). The least direct gap lies at the zone-boundary point k = (0, 1, 0). Here k is in the reciprocal axes of the conventional cell."]}, "run_times": {"relaxation_and_ground_state": ["The learned potential PET-MAD, first guess at the structure, which DFT may not use (9 atoms): 17 s on 4 vCPUs (Intel Xeon).", "r²SCAN+rVV10 single point, 2 runs (9 atoms): 7 s (45 k-points) and 12 s (63 k-points, spin-polarised) on 4 vCPUs (AMD EPYC).", "r²SCAN+rVV10 relaxation, 2 runs (9 atoms): 7 s (240 k-points, 2 steps) and 9 s (63 k-points, 9 steps) on 16 vCPUs (AMD EPYC).", "r²SCAN+rVV10 single point with band energies (9 atoms, 63 k-points, bands at 136 k-points): 8 s on 16 vCPUs (AMD EPYC).", "r²SCAN+rVV10 single point with band energies, 2 runs (9 atoms, 63 k-points): 10 s (bands at 30 k-points) and 11 s (bands at 57 k-points) on 4 vCPUs (AMD EPYC).", "r²SCAN+rVV10+SOC single point with band energies (9 atoms, 45 k-points, bands at 13 k-points): 9 s on 16 vCPUs (AMD EPYC).", "Together these used 13 vCPU-minutes."]}}